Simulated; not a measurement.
{"fragment": "CHOH", "formula": "CH2O", "covered_by": "PF3*, 3 in the cell, or 3.0 a nm²", "face": "Rh(111)", "about": "Part of a network of reactions for the thermal atomic layer deposition of Rh on itself. The slab was cut from the crystal at rev-vdW-DF2's lattice (a = 3.811 Å), and is 6.6 Å thick, with its lowest 50% of atoms held. In rev-vdW-DF2's tests of this slab with Cl, CO and an adatom, a finer k-mesh than the energies' moved an energy of adsorption by up to 0.01 eV (0.6%), a wider cell (where the site was the same) by 0.04 eV (2.1%), and more held layers by 0.06 eV (3.0%), where the percentages are of those energies' mean size. The clean slab has no moment in rev-vdW-DF2, but r²SCAN+rVV10 has a magnetic state that is 3 meV an atom lower, which isn't used.", "method": "Plane-wave PAW DFT in our DFT code. rev-vdW-DF2 made the structures and vibrations, from starts that learned potentials proposed, and r²SCAN+rVV10, optB88-vdW and RPBE are single points on those structures. optB88-vdW is close kin to rev-vdW-DF2, so their agreement shows little. RPBE has no dispersion, so it binds large fragments too weakly, to the slab and to each other. A star marks what is adsorbed. Energies are electronic, with no zero-point energy unless they say so. PET-MAD ran with D3 dispersion. The slab is Rh64, with its lowest 32 atoms held, in a cell of 1.01 nm² by 22.5 Å, with a dipole correction. Its k-mesh is 2×2 shifted for structures and 3×3 shifted for energies, which are extrapolated from a Gaussian smearing of 0.2 eV. Each energy had a search for lower electronic states. rev-vdW-DF2's also tested for a magnet, and the other methods have spin only where it found one. In a bond or a structure the slab's atoms are marked (s) and the layer's (l), and z is from the slab's highest atom under the layer alone. Atoms count as bonded within 1.22 times the sum of their covalent radii plus 0.1 Å, and hollows of different stacking aren't told apart. Wavenumbers are with the slab held still, so by the reduced mass the stretch of a bond to one of its atoms is too low, by up to about half where that atom is much the lighter. The layer is held still too, so the stretch of a heavy atom's bond to one of its light atoms can be several times too low. The layer's copies are spectators, and whatever the equation names is added to them. Every structure has that same count, which stay whole on the slab but are arranged anew, and its energy is taken against the layer alone, as its own search arranged it, which needn't be the lowest way. What is added can squeeze the spectators into the rest of a small cell, which can cost more than on a wide face at this coverage. Only a metal atom that is added, bare or in a complex, may bond to spectators, and not if one of its ligands is their like. Any other bond to one counts as another species, and so as another step. Whether such a layer would form, or last at a process's temperature, isn't tested here.", "the_layer_alone_in_rev-vdW-DF2": {"copies_by_their_bonds": {"P to 1 Rh": 3}}, "known_errors": ["Against 9 binding energies of H, O and small molecules on Ru, Rh and Ir, derived from measurements, the mean absolute error was 0.33 eV (29% of the mean size) in rev-vdW-DF2, 0.49 (43%) in r²SCAN+rVV10, 0.33 (29%) in optB88-vdW and 0.29 (25%) in RPBE. In rev-vdW-DF2, all of them were too strong. RPBE's error is mostly that of NH₃ and two alkanes, which it binds too weakly or not at all. In rev-vdW-DF2, 7 differences between them of over 0.2 eV (0.61 on average) were 25% off, and 100% had the right sign. So rev-vdW-DF2 missed our pass mark (0.2 eV and 25%, with differences under 50% off and 85% right in sign). Trends between faces are barely tested. No measured case had a halogen, a precursor or a large ligand, or was on Mo or a compound.", "That check is of clean faces. Among spectators only two values were checked, water's binding among O on Ru and CO's barrier to burning among O on Rh (with 0.44 of a layer, against the measured 0.5), and the mean absolute error was 0.18 eV (20% of the mean size) in rev-vdW-DF2, 0.33 (37%) in r²SCAN+rVV10, 0.18 (21%) in optB88-vdW and 0.27 (30%) in RPBE. These are too few for a pass.", "A lower arrangement may exist. A fragment that is no step's reactant has seldom had such a start.", "Of 161 random states and tops on covered faces, a search twice as long from another seed found one lower by over 0.1 eV for 29 (18%), by 1.12 eV at most, and only a higher one for 25. It found one for 1 of the 2 that had none.", "In 14 random cases with no spin in the narrower cells, VASP's r²SCAN+rVV10 gave the saddles' heights over their two ends within 0.008 eV of this program's on average (1.0% of their mean size), and 0.04 eV at worst."], "search": "The learned potential PET-MAD relaxed 72 starts, and then 32 changes to the lowest. Some were set aside, as it broke up (3 starts). Another learned potential relaxed the lowest again. DFT relaxed 5 of the proposed structures.", "reaction": "CH4(g) + H2O(g) → CHOH* + 2 H2(g)", "its_energy_eV": {"covered": {"rev-vdW-DF2": 1.14, "r²SCAN+rVV10": 1.2, "optB88-vdW": 1.12, "RPBE": 1.96, "range": "0.84 eV, 62% of their mean size (0.08 eV without RPBE)", "signs": "agree"}, "clean": {"rev-vdW-DF2": 1.21, "r²SCAN+rVV10": 1.27, "optB88-vdW": 1.21, "RPBE": 1.91}}, "rise_from_the_clean_face_eV": {"rev-vdW-DF2": -0.07, "r²SCAN+rVV10": -0.08, "optB88-vdW": -0.09, "RPBE": 0.05, "range": "0.14 eV, of values near zero (0.02 eV without RPBE)", "signs": "differ, but only by RPBE's"}, "in_rev-vdW-DF2": {"bonded": "C to 2 Rh", "bonded_on_the_clean_face": "C to 2 Rh", "bonds_to_the_slab_Å": {"C1–Rh(s)": [2.06, 2.06]}, "own_bonds_Å": {"C1–H2": 1.11, "C1–O3": 1.35, "O3–H4": 0.99}, "bader_charge_e": -0.04, "bader_charges_e": {"C1": 0.38, "H2": 0.06, "O3": -1.04, "H4": 0.56}, "work_function_eV": {"the_layer_alone": 5.61, "with_it": 5.59}, "wavenumbers_cm-1": "94 126 261 314 394 459 811 1108 1130 1331 2840 3411", "to_the_nearest_spectators_Å": ["H4–F(l) 2.25", "H2–F(l) 2.60", "C1–P(l) 4.04"], "structure_Å": "C1 0.00 0.00 1.52; H2 0.88 -0.49 1.98; O3 -0.76 0.42 2.55; H4 -1.57 0.88 2.22; Rh(s) 0.50 1.24 -0.05; Rh(s) -0.82 -1.06 -0.05; F(l) -2.96 2.48 2.97; F(l) 3.25 -0.99 2.94; P(l) 1.82 3.56 2.13"}, "doubts": ["Some of these results are doubtful; see the notes after them."], "notes_on_the_results": {"doubts": ["In rev-vdW-DF2 1 of 5 starts of CHOH* didn't stay as they were. The lowest of those became COH* + H*, 0.96 eV below the given state, which may be short-lived."]}, "run_times": ["a search for a fragment's layers with the learned potential PET-MAD (96 atoms): 1,648 s on 16 vCPUs (AMD EPYC).", "anneals by molecular dynamics, and relaxations with a learned potential, and not DFT (76 atoms): 96 s on one shared H100.", "relaxations with a learned potential, and not DFT, 2 runs (76 to 80 atoms): 1 s each on one shared H100.", "rev-vdW-DF2 relaxation of a slab in our DFT code, 9 runs (76 to 80 atoms): 60 to 257 s each on 16 vCPUs (AMD EPYC, Intel Xeon).", "rev-vdW-DF2 single point on a slab in our DFT code, with a search for lower electronic states, 4 runs (76 to 80 atoms): 48 to 405 s each on 16 vCPUs (AMD EPYC, Intel Xeon).", "a search for a fragment's poses with the learned potential PET-MAD (68 atoms): 130 s on 16 vCPUs (AMD EPYC).", "a search for a fragment's poses among spectators with the learned potential PET-MAD (80 atoms): 362 s on 16 vCPUs (AMD EPYC).", "r²SCAN+rVV10 single point on a slab in our DFT code, with a search for lower electronic states, 2 runs (76 to 80 atoms): 117 to 218 s each on 16 vCPUs (AMD EPYC, Intel Xeon).", "optB88-vdW single point on a slab in our DFT code, with a search for lower electronic states, 2 runs (76 to 80 atoms): 39 to 69 s each on 16 vCPUs (AMD EPYC, Intel Xeon).", "RPBE single point on a slab in our DFT code, with a search for lower electronic states, 2 runs (76 to 80 atoms): 44 to 52 s each on 16 vCPUs (AMD EPYC, Intel Xeon).", "rev-vdW-DF2 force constants of an adsorbate by finite differences in our DFT code (80 atoms): 555 s on 16 vCPUs (Intel Xeon)."]}